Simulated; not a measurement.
{"formula": "KCrP2S7", "space_group": "C2", "property": "orbital make-up of the electronic states", "method": {"name": "r²SCAN, with Löwdin's projections of the states", "program": "our DFT code", "known_error": "In our tests on 61 crystals, our DFT code and VASP agreed within 0.05 eV on a centre and 1 point on a share nine times in ten, but another choice of orbitals often changes a share by 10 to 60% of itself, and typically moves a centre by 0.1 eV, or by 0.3 for an early metal's d and 0.7 for a metal's p."}, "notes": ["Our DFT code projects the states on free atoms' orbitals, made orthogonal by Löwdin's method, and our own script averages over energy, so counts and shares are approximate.", "A shell's centre is the mean energy of the middle 80% of its filled states, over all its element's atoms, and its marks are the means around their 10% and 90% points. Its count includes its share of the bonds, so a formally empty shell has one too.", "Energies are from the valence-band top, and states are counted down to −17 eV. A shell may have gaps between its marks, so its centre is a mean and needn't be a level. Weight in a distant band can pull a mark far out, and the centre too.", "The shares of the highest filled and the lowest empty state are means over any states that are degenerate with them. Those within 0.3 eV can differ, since a flatter band nearby can outweigh that state.", "The rest of the states lies in shells that aren't named, such as most elements' outer s, or in no orbital, as between the atoms. Most metals' empty p shells aren't projected on, so their neighbours' counts and shares take in part of that weight.", "The remaining notes are on the crystal's structure and ground state.", "r²SCAN can choose the wrong magnetic order, or give one to a crystal that really has none."], "caution": "The crystal's structure or ground state is in some doubt; see the notes after the results.", "structure": {"cell": {"a": 8.581, "b": 9.698, "c": 6.406, "beta": 97.12}, "sites": [["K", "2a", 0, 0, 0], ["Cr", "2b", 0, 0.3949, 0.5], ["P", "4c", 0.2028, 0.7406, 0.5777], ["S", "2b", 0, 0.8685, 0.5], ["S", "4c", 0.1476, 0.5666, 0.7236], ["S", "4c", 0.1629, 0.3664, 0.2215], ["S", "4c", 0.1794, 0.2249, 0.6754]], "relaxed_in": "r²SCAN", "starting_structure": "a measured one from the Crystallography Open Database"}, "values": {"filled_shells": {"K 3p": {"electrons_per_atom": 6.0, "centre_eV": -13.25, "lower_mark_eV": -13.4, "upper_mark_eV": -13.0}, "Cr 3d": {"electrons_per_atom": 4.7, "centre_eV": -1.77, "lower_mark_eV": -4.8, "upper_mark_eV": -0.3}, "P 3p": {"electrons_per_atom": 2.8, "centre_eV": null, "lower_mark_eV": null, "upper_mark_eV": -3.8}, "S 3p": {"electrons_per_atom": 4.6, "centre_eV": -2.51, "lower_mark_eV": -6.1, "upper_mark_eV": -0.5}}, "shares_within_0.3_eV_of_the_valence_band_top_percent": {"S 3p": 69, "Cr 3d": 27, "P 3p": 1, "the rest": 3}, "shares_within_0.3_eV_of_the_conduction_band_bottom_percent": {"Cr 3d": 51, "S 3p": 34, "P 3p": 4, "the rest": 11}, "shares_of_the_highest_filled_state_percent": {"S 3p": 78, "Cr 3d": 20, "the rest": 2}, "shares_of_the_lowest_empty_state_percent": {"Cr 3d": 52, "S 3p": 33, "P 3p": 5, "the rest": 10}}, "ground_state": {"method": "r²SCAN", "program": "our DFT code", "energy_above_hull_meV_per_atom": 0, "magnetic_order": "antiferromagnetic"}, "notes_on_the_results": {"notes": ["Part of P 3p lies far down, among the s bands, which pull its lower mark down to −13.2 eV, and can pull its centre too, which comes out at −7.73 eV, so neither is given as a value.", "The highest energy at which K 3p holds most of the states is −13.16 eV, with no empty range between that and the next filled states.", "The remaining notes are on the crystal's structure and ground state.", "Without a U, the gap in r²SCAN of a compound with moments on an open d shell can be several times too narrow."]}, "run_times": {"this_property": ["Our DFT code, r²SCAN single point with density of states (22 atoms, 36 k-points, 378-point k-mesh for the density of states, spin-polarised): 88 s on 16 vCPUs (AMD EPYC)."]}}